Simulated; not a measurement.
{"formula": "Zn3BeS4", "space_group": "R3m", "property": "relaxed structure and formation energy", "method": {"name": "r²SCAN", "program": "our DFT code", "known_error": "On compounds other than oxides and halides in our tests, it missed measured formation enthalpies by 0.06 eV per atom and volumes by 1.6% on average. Its competing phases and elements may have used one too. Put on one zero, their energies agreed within 0.13 meV per atom in nine of ten, but about one magnetic run in fifty ended in another state."}, "notes": ["A learned potential took the relaxation's first steps, and DFT finished it. No distortion of lower symmetry was looked for, except any that an order of spins or orbitals brings, so the crystal may be unstable against one.", "The hull is built from a list of measured and predicted phases of these elements, in the same method. Most of those were relaxed by a learned potential and then loosely by DFT, which in a few left the potential's cell as it was.", "A label such as Zn1 counts that element's sites, in the structure's order.", "The formation energy is relative to hcp Zn, hcp Be and orthorhombic S₈.", "Our list of phases has no other structure of this formula, so none was compared.", "The relaxed crystal is itself among the listed phases, one from the Materials Project.", "The gap in r²SCAN is typically 20 to 30% too narrow, by our tests."], "structure": {"cell": {"a": 3.722, "c": 36.596}, "sites": [["Zn", "3a", 0, 0, 0], ["Zn", "3a", 0, 0, 0.247], ["Zn", "3a", 0, 0, 0.494], ["Be", "3a", 0, 0, 0.7466], ["S", "3a", 0, 0, 0.1837], ["S", "3a", 0, 0, 0.4303], ["S", "3a", 0, 0, 0.6895], ["S", "3a", 0, 0, 0.9367]], "relaxed_in": "r²SCAN", "before_relaxation": {"source": "a calculated one from the Materials Project", "space_group": "R3m", "cell": {"a": 3.752, "c": 36.892}, "sites": [["Zn", "3a", 0, 0, 0], ["Zn", "3a", 0, 0, 0.2469], ["Zn", "3a", 0, 0, 0.4937], ["Be", "3a", 0, 0, 0.7465], ["S", "3a", 0, 0, 0.1835], ["S", "3a", 0, 0, 0.43], ["S", "3a", 0, 0, 0.6897], ["S", "3a", 0, 0, 0.9366]]}}, "values": {"formation_energy_eV_per_atom": -1.005, "energy_above_hull_meV_per_atom": 37, "cohesive_energy_eV_per_atom": 3.51, "band_gap_eV": 3.17, "gap_is_direct": true, "least_direct_gap_eV": 3.17, "density_g_per_cm3": 3.78, "volume_Å3_per_atom": 18.29, "magnetic_order": "none", "dimensions_of_bonding": 3, "is_polar": true, "nearest_neighbours_Å": {"Be–S": 2.09, "Zn–S": 2.31}, "neighbours": {"Zn1, Zn2 and Zn3": "4 S at 2.31 to 2.33 Å [ZnS₄ tetrahedron]", "Be": "4 S (1 at 2.09 and 3 at 2.24 Å) [BeS₄ tetrahedron, angles 106 to 113°]", "S1 and S4": "4 Zn at 2.31 to 2.32 Å", "S2": "3 Be at 2.24 Å and 1 Zn at 2.33 Å", "S3": "1 Be at 2.09 Å and 3 Zn at 2.31 Å"}, "shortest_distances_of_other_pairs_Å": {"Zn–Be": 3.63, "Zn–Zn": 3.72, "Be–Be": 3.72}, "lowest_mixture_of_other_formulas": [{"formula": "ZnS", "space_group": "F-43m", "share_of_atoms": 0.75, "formation_energy_eV_per_atom": -0.982, "structure_is_from": "the Materials Project"}, {"formula": "BeS", "space_group": "F-43m", "share_of_atoms": 0.25, "formation_energy_eV_per_atom": -1.222, "structure_is_from": "the Materials Project"}], "energy_above_that_mixture_meV_per_atom": 37}, "repeats": [{"of": "relaxation and ground state", "report": ["VASP relaxed Zn₃BeS₄ again in r²SCAN, from our DFT code's structure but with its own starting spins, with VASP's own PAW files and energies of the elements. Our DFT code's values are in brackets.", "It has space group R3m, with a = 3.725 Å (3.722 Å), c = 36.614 Å (36.596 Å), and no atom shifted by more than 0.002 Å within the cell.", "Formation energy: −1.008 eV per atom (−1.005).", "Volume: 18.33 Å³ per atom (18.29).", "Gap: 3.16 eV (3.17)."], "run_times": {"this_calculation": ["The learned potential PET-OMat, finite-difference Hessian to precondition DFT's relaxation (8 atoms): 10 s on 4 vCPUs (AMD EPYC)."]}}], "notes_on_the_results": {"notes": ["No moments survive from a start with parallel spins.", "The band gap is direct, at Γ."]}, "run_times": {"relaxation_and_ground_state": ["Our DFT code, r²SCAN single point, 2 runs (8 atoms): 7 s (256 k-points) and 10 s (100 k-points, spin-polarised) on 4 vCPUs (AMD EPYC).", "Our DFT code, r²SCAN relaxation (8 atoms, 100 k-points, 4 steps): 8 s on 4 vCPUs (AMD EPYC).", "Our DFT code, r²SCAN single point with band energies, 2 runs (8 atoms, 100 k-points): 6 s (bands at 3 k-points) and 9 s (bands at 59 k-points) on 4 vCPUs (AMD EPYC).", "Together these used 2.7 vCPU-minutes."]}}